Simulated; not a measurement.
{"formula": "CuBr", "space_group": "F-43m", "property": "the band gap in LAK, TASK, mTASK or HLE17, semilocal stand-ins for a hybrid", "method": {"name": "a meta-GGA made for gaps, starting from the crystal as relaxed in r²SCAN", "program": "VASP 6.6.1", "settings": {"functional": "HLE17"}, "run_in": "HLE17", "in_general": "Each meta-GGA is self-consistent on the ground state's structure and magnetic order, without spin–orbit coupling. In our tests against measured gaps, mean errors for s–p semiconductors and wide-gap insulators were: TASK +0.1 and −0.5 eV, mTASK +0.4 and +0.5, LAK −0.2 and −2.4, HLE17 −0.3 and −1.7, and r²SCAN −0.6 and −2.5. All were low for oxides with empty d shells, and TASK averaged −0.7 in oxides and fluorides. VASP gives the levels, and our own scripts find the band edges. Any check in GPAW calls Libxc through a wrapper of our own for LAK and HLE17, and makes some of its PAW files afresh.", "caveats": ["HLE17's authors scaled its exchange and correlation empirically, partly to match semiconductors' measured band gaps, and this crystal may have been among those used."]}, "structure": {"cell": {"a": 5.656}, "sites": [["Cu", "4a", 0, 0, 0], ["Br", "4c", 0.25, 0.25, 0.25]], "relaxed_in": "r²SCAN", "starting_structure": "a measured one from the Crystallography Open Database"}, "values": {"band_gap_in_HLE17_in_eV": 2.01, "excess_of_the_least_direct_gap_over_the_band_gap_in_HLE17_in_eV": 0}, "notes_on_the_results": {"notes": ["Band gap in HLE17, by VASP, on the structure that r²SCAN gave: 2.01 eV, direct, at Γ.", "Band gap in r²SCAN itself, by our DFT code in the ground state: 0.90 eV, direct, at Γ."]}, "run_times": {"this_calculation": ["VASP, HLE17 ground state and band-edge search (2 atoms, 432 k-points): 40 s on 16 vCPUs (AMD EPYC)."]}}